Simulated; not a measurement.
{"formula": "ZrSiO4", "space_group": "I4_1/amd", "property": "an insulator's quasiparticle gap, as photoemission measures it", "method": {"name": "G₀W₀, starting from the crystal as relaxed in r²SCAN", "program": "dft", "settings": {"start": "PBE"}, "as_run": ["G₀W₀ from PBE, by the DFT code, on the structure that r²SCAN relaxed in the DFT code, with the screening's full dependence on frequency and without spin–orbit coupling or phonons."], "by_quantity": ["band gap, least direct gap: G₀W₀ from PBE"], "in_general": "One step of many-body perturbation theory corrects a starting functional's band edges for screened exchange and correlation. Excitons, phonons and spin–orbit coupling, which usually lower absorption edges, are left out. Started from r²SCAN it averaged 0.1 eV above 24 simple solids' measured gaps, and started from HSE06 0.3, scattering by 0.2. From r²SCAN, shallow filled d levels left gaps too narrow, by 1.4 eV in CuCl and 0.5 in ZnO, probably partly because our basis is incomplete. The DFT code calculates the quasiparticle levels. Our own scripts extrapolate them in plane waves and k-points, interpolate the corrections onto the crystal's denser bands, and for heavy atoms may estimate spin–orbit coupling from its effect in r²SCAN.", "caveats": ["One step of GW depends on its start. From PBE it usually leaves gaps too narrow, most with shallow filled d levels, or where it more than doubles PBE's gap."]}, "notes": ["G₀W₀ from PBE, by the DFT code, on the structure that r²SCAN relaxed in the DFT code, with the screening's full dependence on frequency and without spin–orbit coupling or phonons."], "structure": {"origin_choice": 2, "cell": {"a": 6.624, "c": 5.988}, "sites": [["Zr", "4a", 0, 0.75, 0.125], ["Si", "4b", 0, 0.25, 0.375], ["O", "16h", 0, 0.066, 0.1959]], "relaxed_in": "r²SCAN", "starting_structure": "a measured one from the Crystallography Open Database"}, "values": {"band_gap_by_G₀W₀_from_PBE_in_eV": 7.09, "least_direct_gap_by_G₀W₀_from_PBE_in_eV": 7.4, "excess_of_the_least_direct_gap_over_the_band_gap_by_G₀W₀_from_PBE_in_eV": 0.3}, "notes_on_the_results": {"notes": ["Band gap by G₀W₀: 7.09 eV, indirect, from Γ to a point near k = (0.46, 0.43, 0.45). The least direct gap is 7.40 eV, at Γ. Here k is in the reciprocal axes of the conventional cell.", "In PBE, G₀W₀'s two edge states lie 4.69 eV apart. With bare exact exchange in place of PBE's exchange and correlation they would lie 16.6 eV apart, so screening takes back 9.5 eV. The quasiparticles' weights Z are 0.77 at the top and 0.80 at the bottom.", "Convergence: 64 k-points, with the screening and the empty bands cut off at 100 eV, give an unconverged 6.72 eV. Extrapolating the mesh, from 32 and 64 points, changes that by 0.00 eV. Extrapolating the basis, by runs with harder PAW files and cutoffs of up to 260 eV on a coarser mesh, and by a remainder that is fitted to higher cutoffs in small cells, changes it by +0.38 eV. The numerical error is about ±0.08 eV, mostly from the basis.", "Spin–orbit coupling changes r²SCAN's gap by under 0.02 eV."], "on_the_method": {"caveats": ["The numerical error is about ±0.08 eV, mostly from the basis."], "uncertainty_of_the_calculation": {"band gap": "0.08 eV"}}}, "run_times": {"this_calculation": ["G₀W₀@PBE quasiparticle energies with their ground state, 6 runs (12 atoms): from 16 s (4 k-points, 338 bands, 100 eV screening cutoff) to 3.1 min (4×4×4 k-mesh, 338 bands, 100 eV screening cutoff) on 4 vCPUs, summing to 10 min.", "r²SCAN+SOC single point with band energies (12 atoms, 4×4×4 k-mesh, with a search for the band edges over many further k-points): 72 s on 16 vCPUs (Intel Xeon).", "r²SCAN single point with band energies (12 atoms, 4×4×4 k-mesh, bands at 3 k-points): 2 s on 4 vCPUs (Intel Xeon).", "Together these used 60 vCPU-minutes."]}}